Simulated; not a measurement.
{"formula": "CsVP2S7", "space_group": "C2", "property": "refractive index and optical absorption", "method": {"name": "r²SCAN by independent particles, moved to HSE06's gap, without excitons, local fields, phonons or spin–orbit coupling", "program": "dft", "known_error": "We have no test on magnets, and in our tests on 54 other crystals with direct gaps over 1.2 eV, it missed the refractive index measured below the gap by 3% on average."}, "notes": ["HSE06 can open a false gap in a magnetic chalcogenide, pnictide or intermetallic compound of V, Cr, Fe, Co or Ni that is really a metal, or make a real gap far too wide: in one of our tests three times the measured one.", "The onsets share the error of HSE06's gap. In our tests on 44 magnetic insulators of 3d metals, HSE06 missed the measured gap, mostly an edge of absorption, by 0.7 eV on average, and was usually too wide.", "The remaining notes are on the crystal's structure and ground state.", "r²SCAN can choose the wrong magnetic order, or give one to a crystal that really has none."], "caution": "Some of these results are doubtful; see the notes after them.", "values": {"refractive_index_at_long_wavelengths": 2.14, "electronic_permittivity": 4.57, "refractive_index_at_589_nm": 2.23, "refractive_index_at_589_nm_by_polarisation": {"along c": 2.09, "along b": 2.27, "perpendicular to the bc plane": 2.33}, "birefringence_at_long_wavelengths": 0.18, "birefringence_at_589_nm": 0.238, "abbe_number": null, "onset_of_direct_absorption_at_1_per_μm_eV": 2.51, "onset_above_band_gap_eV": 0.05, "onset_of_direct_absorption_at_10_per_μm_eV": 3.59, "direct_absorption_at_589_nm_per_μm": 0, "efficiency_of_an_ideal_solar_cell_0.5_μm_thick_by_direct_absorption_percent": 6.1}, "structure": {"cell": {"a": 8.649, "b": 9.667, "c": 6.937, "beta": 97.58}, "sites": [["Cs", "2a", 0, 0, 0], ["V", "2b", 0, 0.6051, 0.5], ["P", "4c", 0.1977, 0.2492, 0.5785], ["S", "2b", 0, 0.1166, 0.5], ["S", "4c", 0.132, 0.4215, 0.7095], ["S", "4c", 0.1614, 0.6317, 0.2326], ["S", "4c", 0.1895, 0.7666, 0.6596]], "relaxed_in": "r²SCAN", "starting_structure": "a measured one from the Crystallography Open Database"}, "ground_state": {"method": "r²SCAN", "program": "dft", "energy_above_hull_meV_per_atom": 0, "magnetic_order": "antiferromagnetic"}, "notes_on_the_results": {"notes": ["Every transition is moved up by 1.59 eV, which makes the least direct gap 2.48 eV, as in HSE06. The band gap in HSE06 is 2.46 eV, and without phonons nothing is absorbed between the two.", "The transition across r²SCAN's least direct gap is weak: its Kane energy 2|p|²/m is 0.02 eV, as a mean over polarisations. The first transition at that point whose mean Kane energy is 1 eV or more lies 2.51 eV higher.", "Some polarisation reaches 1 per μm at 2.48 eV, but from 3.00 to 3.32 eV none does, and only at 3.59 eV do they all. The first polarisation lies along a and the last at 15° from c, 67° apart. In between, the strongest absorption falls back to 0.00 per μm, at 3.14 eV.", "Up to 9 eV, the mean ε₂, smoothed, has 5 peaks, of which the lowest in energy and the most prominent are 1.7 at 3.7 eV, 4.5 at 5.5 eV, 4.7 at 6.0 eV and 5.1 at 6.7 eV.", "The mean index rises by 0.0863 from 656 to 486 nm, for an Abbe number of 14.3, which doesn't count, since the crystal absorbs at or near those wavelengths.", "Sunlight (AM1.5G) offers 6.7 mA/cm² above the band gap of 2.46 eV, of which a film 500 nm thick on a mirror, with no reflection at its front, absorbs 3.1. With only the radiative loss of a perfect absorber with that gap, a film's efficiency would be 6.1%. That is as uncertain as the absorption near the edge.", "The shift exceeds the gap that it corrects, so the strength of the absorption near the edge is uncertain. Where that absorption is strong, the index is uncertain too, even at long wavelengths. In a magnet one shift for all transitions is crude, and those within an ion's own shell, which colour many such crystals, are missing.", "A weaker band lies below the main absorption, and the onset at 1 per μm may be either's.", "The remaining notes are on the crystal's structure and ground state.", "Its volume ends 5% larger than in the measured structure from which it began, which is beyond the usual error.", "Without a U, the gap in r²SCAN of a compound with moments on an open d shell can be several times too narrow."]}, "run_times": {"this_property": ["HSE06 single point with band energies (22 atoms, 16 k-points, bands at 4 k-points, spin-polarised): 42 s on 32 vCPUs (AMD EPYC).", "r²SCAN single point with independent-particle optics, 2 runs (22 atoms, 72 k-points, spin-polarised): 45 s (1 k-point for the optics, 44 empty bands) and 24 min (114 empty bands) on 16 vCPUs (AMD EPYC).", "Together these used 7.0 vCPU-hours."]}}